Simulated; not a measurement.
{"step": "Ti(CH3)2Cl2* + H* → Ti(CH3)Cl2* + CH4*", "face": "γ-TiAl(110)", "about": "Part of a network of reactions for the thermal atomic layer deposition of TiAl on itself. The slab was cut from the crystal at rev-vdW-DF2's lattice (a = 2.808, c = 4.064 Å), and is 8.4 Å thick, with its lowest 57% of atoms held and Al outermost. Its indices are those of the usual four-atom cell, whose a is √2 times that one. In rev-vdW-DF2 it had the lowest surface energy, by only 1 to 3%, of 8 endings of 5 low-index faces that aren't polar, each in its smallest cell, at chemical potentials midway between those of the film's equilibria with its two neighbouring solids. In rev-vdW-DF2's tests of this slab with Cl, CO and an adatom, a finer k-mesh than the energies' moved an energy of adsorption by up to 0.02 eV (1.3%), a wider cell (where the site was the same) by 0.02 eV (1.4%), and more held layers by 0.09 eV (6.0%), where the percentages are of those energies' mean size. The film is taken to be this form of the crystal, though it may grow in another, or be amorphous. The clean slab has no moment in rev-vdW-DF2, but r²SCAN+rVV10 has a magnetic state that is 5 meV an atom lower, which isn't used.", "method": "Plane-wave PAW DFT in our DFT code. rev-vdW-DF2 made the structures and vibrations, from starts that learned potentials proposed, and r²SCAN+rVV10, optB88-vdW and RPBE are single points on those structures. optB88-vdW is close kin to rev-vdW-DF2, so their agreement shows little, and RPBE has no dispersion, so it binds large fragments too weakly. A star marks what is adsorbed. Each fragment is alone in its cell on a clean face, where a film that grows is crowded and rough. Energies are electronic, with no zero-point energy unless they say so. The slab is Al48Ti36, with its lowest 48 atoms held, in a cell of 1.37 nm² by 25 Å, with a dipole correction. Its k-mesh is 2×2 shifted for structures and 3×3 for energies, which are extrapolated from a Gaussian smearing of 0.2 eV. Each energy had a search for lower electronic states. rev-vdW-DF2's also tested for a magnet, and the other methods have spin only where it found one. Wavenumbers are with the slab held still, so by the reduced mass the stretch of a bond to one of its atoms is too low, by up to about half where that atom is much the lighter. Reactants and products are each at their lowest found, and apart, from runs that aren't among those timed here. Atoms count as bonded within 1.22 times the sum of their covalent radii plus 0.1 Å, and hollows of different stacking aren't told apart.", "search": "The learned potential PET-MAD began 18 scans and 40 guesses with the bonds half made, and refined the lowest, which it also tried at 24 other places. Another learned potential climbed from 32 copies of the lowest tops. DFT tried 4 of the lowest paths, and a lower one may exist. Moves between sites and conformers are taken to be faster than the step. One calculator jumped between all these structures, which is the likely cause of any warning on its trajectory's energy.", "known_errors": ["Against 15 barriers of small molecules on Ru, Rh, Ir and NiAl, derived from measurements (three are those of functionals that match molecular beams, one of them RPBE), the mean absolute error was 0.41 eV (46% of the mean size) in rev-vdW-DF2, 0.50 (55%) in r²SCAN+rVV10, 0.35 (39%) in optB88-vdW and 0.16 (18%) in RPBE. On average rev-vdW-DF2 put the 7 from the gas 0.56 eV (77%) too low, the 5 splittings on the surface 0.29 eV (31%) too low and the 3 recombinations 0.28 eV (22%) too high. In rev-vdW-DF2, 29 differences between them of over 0.2 eV (0.87 on average) were 58% off, and 86% had the right sign. So rev-vdW-DF2 missed our pass mark (0.2 eV and 25%, with differences under 50% off and 85% right in sign). RPBE met it. Trends between faces are barely tested. No measured case had a halogen, a precursor or a large ligand, or was on Mo or a silicide.", "In all 26 whole reactions that were checked against tabulated enthalpies (of metal halides, carbonyls and RuO₄), all four methods put the way from the gaseous precursor to the film too far uphill, by a mean 1.6 to 1.9 eV a molecule (47% to 57% of the mean size). Their spread doesn't show this error, and how it's shared among the steps is unknown.", "A random 162 steps were searched again on PET-MAD alone, about three times as hard and from another seed. In rev-vdW-DF2 its top was over 0.1 eV lower (about 14% of a typical barrier) in 24, and that much higher in 11. Only 10 of the lower ones were converged saddles that lead to the products, and those were at most 0.5 eV lower.", "As a test of the program alone, VASP made r²SCAN+rVV10 single points on the same structures for 1099 steps of smaller fragments without spin. Its barriers differed from our DFT code's by a mean 0.004 eV (0.6% of their mean size), and by at most 0.03."], "outcome": "The top is a saddle that was converged on DFT's forces, with a negative curvature along its mode. DFT relaxations from its two sides gave the structures before and after it. Those could stop at 0.05 eV/Å, so either may be a shelf and no true minimum.", "top_above_the_reactants_eV": {"rev-vdW-DF2": 1.46, "r²SCAN+rVV10": 1.57, "optB88-vdW": 1.5, "RPBE": 1.45, "range": "0.12 eV, 8% of their mean size (0.11 eV without RPBE)"}, "reaction_energy_eV": {"rev-vdW-DF2": 0.26, "r²SCAN+rVV10": 0.37, "optB88-vdW": 0.24, "RPBE": -0.24, "range": "0.61 eV, 220% of their mean size (0.13 eV without RPBE)", "signs": "differ, but only by RPBE's"}, "rates": {"about": "By transition-state theory, at kT/h over the highest in free energy of the top and the two sides, with no tunnelling, diffusion or count of equivalent paths. Where two fragments meet, a constant is per site, and is to be multiplied by both coverages. The adsorbate's atoms vibrate harmonically on a rigid slab, with imaginary modes and those under 50 cm⁻¹ raised to that, which understates the entropy of what is loosely bound.", "°C": [200, 300, 400], "forward": {"rev-vdW-DF2_zero_point_change_to_the_top_eV": -0.04, "rev-vdW-DF2_prefactor_over_the_top_at_300_°C_per_s": "1.0e+13", "log10_rate_constant_per_s": {"rev-vdW-DF2": [-2.2, 0.5, 2.4], "r²SCAN+rVV10": [-3.4, -0.5, 1.6], "optB88-vdW": [-2.7, 0.1, 2.1], "RPBE": [-2.1, 0.6, 2.5], "range": [1.3, 1.1, 0.9], "range_without_RPBE": [1.2, 1.0, 0.8]}}, "backward": {"rev-vdW-DF2_zero_point_change_to_the_top_eV": -0.11, "rev-vdW-DF2_prefactor_over_the_top_at_300_°C_per_s": "3.2e+09", "log10_rate_constant_per_s": {"rev-vdW-DF2": [-2.1, -0.1, 1.3], "r²SCAN+rVV10": [-2.0, -0.1, 1.3], "optB88-vdW": [-2.7, -0.6, 0.8], "RPBE": [-7.2, -4.3, -2.3], "range": [5.2, 4.2, 3.6], "range_without_RPBE": [0.7, 0.5, 0.5]}}}, "in_rev-vdW-DF2": {"apart": {"Ti(CH3)2Cl2*": "Ti to 4 Al and 1 Ti; C to 1 Al (×2); Cl to 1 Al (×2)", "H*": "H to 1 Al and 2 Ti", "Ti(CH3)Cl2*": "Ti to 4 Al and 1 Ti; C to 1 Al; Cl to 1 Al (×2)", "CH4*": "no bond to the slab"}, "along_the_path": {"before": {"eV_against_the_top_on_the_structures_mesh": -1.29, "parting_Ti1–C6_Å": 2.35, "forming_C6–H12_Å": 2.77, "bonded": "Ti to 4 Al and 1 Ti; C to 1 Al (×2); Cl to 1 Al (×2); H to 2 Ti"}, "top": {"eV_against_the_top_on_the_structures_mesh": 0.0, "parting_Ti1–C6_Å": 2.26, "forming_C6–H12_Å": 1.57, "bonded": "Ti to 4 Al and 1 Ti; C to 1 Al; Cl to 1 Al (×2); H to 1 Al"}, "after": {"eV_against_the_top_on_the_structures_mesh": -1.15, "parting_Ti1–C6_Å": 4.18, "forming_C6–H12_Å": 1.1, "bonded": "Ti to 4 Al and 1 Ti; C to 1 Al; Cl to 1 Al (×2)"}}, "at_the_top": {"bonds_to_the_slab_Å": {"Ti1–Ti(s)": [2.72], "Ti1–Al(s)": [2.75, 2.86, 3.03, 3.15], "C2–Al(s)": [2.12], "Cl10–Al(s)": [2.38], "Cl11–Al(s)": [2.37], "H12–Al(s)": [1.99]}, "own_bonds_Å": {"Ti1–C2": 2.41, "Ti1–C6": 2.26, "Ti1–Cl10": 2.44, "Ti1–Cl11": 2.47, "Ti1–H12": 1.9}, "bader_charge_e": -1.68, "bader_charges_e": {"Ti1": 1.2, "C2": -0.7, "C6": -0.33, "Cl10": -0.77, "Cl11": -0.78}, "work_function_eV": {"clean": 4.29, "with_it": 4.26}, "d_band_centre_of_the_bonded_atoms_when_clean_eV": 1.13, "largest_move_of_a_slab_atom_Å": 0.25, "wavenumbers_cm-1": "1138i 62 80 93 135 146 159 170 178 205 209 256 276 284 294 353 384 400 558 578 668 697 909 1163 1205 1288 1353 1376 1379 1402 2838 2895 2951 2964 3004 3033", "structure_Å": "Ti1 0.00 0.00 1.55; C2 -1.85 -1.34 2.31; H3 -1.72 -2.41 2.53; H4 -2.92 -1.09 2.40; H5 -1.41 -0.79 3.16; C6 1.01 -1.82 2.43; H7 0.59 -2.84 2.43; H8 0.72 -1.31 3.37; H9 2.11 -1.88 2.42; Cl10 -1.46 1.76 2.41; Cl11 1.89 1.28 2.49; H12 0.66 -1.66 0.90; Ti(s) 0.13 0.04 -1.17; Al(s) 2.37 -1.32 -0.06; Al(s) -1.98 -1.34 0.19; Al(s) 2.27 1.44 0.15; Al(s) -1.93 1.52 0.09"}}, "doubts": ["Some of these results are doubtful; see the notes after them."], "notes_on_the_results": {"doubts": ["Ti(CH3)Cl2* has a moment, but r²SCAN+rVV10 would make the whole slab a magnet. So that method ran without spin, and its energy includes rev-vdW-DF2's change with spin, of -0.01 eV.", "Ti(CH3)Cl2* has a moment in RPBE that differs from rev-vdW-DF2's by over 2 μB, so that energy may include the slab's own magnetism."]}, "run_times": ["a search for a fragment's poses with the learned potential PET-MAD (95 atoms): 759 s on 16 vCPUs (AMD EPYC).", "a search for a step's saddles with the learned potential PET-MAD (96 atoms): 3,044 s on 16 vCPUs (Intel Xeon).", "rev-vdW-DF2 search for a saddle and its ends in our DFT code, with the learned potential PET-MAD choosing the steps, 2 runs (96 atoms): 371 to 1,929 s each on 16 vCPUs (AMD EPYC, Intel Xeon).", "rev-vdW-DF2 relaxation of a slab in our DFT code (84 atoms): 24 s on 16 vCPUs (AMD EPYC).", "rev-vdW-DF2 single point on a slab in our DFT code, with a search for lower electronic states, 3 runs (84 to 96 atoms): 22 to 274 s each on 16 vCPUs (AMD EPYC).", "r²SCAN+rVV10 single point on a slab in our DFT code, with a search for lower electronic states, 2 runs (84 to 96 atoms): 85 to 202 s each on 16 vCPUs (AMD EPYC, Intel Xeon).", "optB88-vdW single point on a slab in our DFT code, with a search for lower electronic states, 2 runs (84 to 96 atoms): 35 to 57 s each on 16 vCPUs (AMD EPYC).", "RPBE single point on a slab in our DFT code, with a search for lower electronic states, 2 runs (84 to 96 atoms): 26 to 78 s each on 16 vCPUs (AMD EPYC, Intel Xeon).", "searches for saddles and their ends with a learned potential, and not DFT (96 atoms): 20 s on one shared H100.", "rev-vdW-DF2 force constants of an adsorbate by finite differences in our DFT code, 2 runs (96 atoms): 433 to 1,115 s each on 16 vCPUs (AMD EPYC)."]}